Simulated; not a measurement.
{"formula": "C12H14I2N2Zn", "space_group": "C2/c", "property": "electric field gradients and quadrupole couplings", "method": {"name": "r²SCAN+rVV10", "program": "dft", "known_error": "In our tests on 74 crystals, 83 quadrupole couplings of various elements lay typically 10% from the measured ones, and within 25% four times in five, though small ones can be far off."}, "notes": ["The gradients are for atoms at rest. Vzz is the tensor's principal value of largest size. A coupling is the size of eQVzz/h, for the isotope's tabulated quadrupole moment Q (Stone, IAEA, INDC(NDS)-0833, 2021). A site's number counts its element's sites in the structure's order.", "Spin–orbit coupling is left out, which can move the gradients at and beside I. In our tests it moved some heavy elements' by next to nothing, and Bi's in Bi₂Se₃ by over half.", "Our tests had no ²H, and no ¹⁴N in a molecule. Where water or a CH₃, NH₃ or NH₄ group turns, a measured coupling is an average, and can be far smaller.", "The remaining notes are on the crystal's structure and ground state.", "In a crystal of molecules, the gap in r²SCAN+rVV10 was typically 35 to 45% narrower than by G₀W₀ in our tests."], "values": {"sites": {"N": {"Vzz_1e21_V_per_m2": -5.16, "asymmetry": 0.41, "isotope": "14N", "quadrupole_coupling_size_MHz": 2.55, "highest_NQR_line_MHz": 2.17}, "H1": {"Vzz_1e21_V_per_m2": 3.29, "asymmetry": 0.09, "isotope": "2H", "quadrupole_coupling_size_MHz": 0.227, "highest_NQR_line_MHz": 0.176}, "H2": {"Vzz_1e21_V_per_m2": 3.28, "asymmetry": 0.11, "isotope": "2H", "quadrupole_coupling_size_MHz": 0.227, "highest_NQR_line_MHz": 0.176}, "H3": {"Vzz_1e21_V_per_m2": 2.84, "asymmetry": 0.08, "isotope": "2H", "quadrupole_coupling_size_MHz": 0.196, "highest_NQR_line_MHz": 0.151}, "H4": {"Vzz_1e21_V_per_m2": 2.86, "asymmetry": 0.09, "isotope": "2H", "quadrupole_coupling_size_MHz": 0.198, "highest_NQR_line_MHz": 0.153}, "H5": {"Vzz_1e21_V_per_m2": 2.89, "asymmetry": 0.05, "isotope": "2H", "quadrupole_coupling_size_MHz": 0.199, "highest_NQR_line_MHz": 0.152}, "H6": {"Vzz_1e21_V_per_m2": 2.85, "asymmetry": 0.06, "isotope": "2H", "quadrupole_coupling_size_MHz": 0.197, "highest_NQR_line_MHz": 0.151}, "H7": {"Vzz_1e21_V_per_m2": 2.9, "asymmetry": 0.06, "isotope": "2H", "quadrupole_coupling_size_MHz": 0.2, "highest_NQR_line_MHz": 0.153}, "Zn": {"Vzz_1e21_V_per_m2": -2.72, "asymmetry": 0.24, "isotope": "67Zn", "quadrupole_coupling_size_MHz": 8.03, "highest_NQR_line_MHz": 2.38}, "C1": {"Vzz_1e21_V_per_m2": -3.09, "asymmetry": 0.19}, "C2": {"Vzz_1e21_V_per_m2": 2.43, "asymmetry": 0.23}, "C3": {"Vzz_1e21_V_per_m2": 2.32, "asymmetry": 0.27}, "C4": {"Vzz_1e21_V_per_m2": 3.14, "asymmetry": 0.07}, "C5": {"Vzz_1e21_V_per_m2": 2.97, "asymmetry": 0.13}, "C6": {"Vzz_1e21_V_per_m2": 2.75, "asymmetry": 0.1}, "I": {"Vzz_1e21_V_per_m2": 33.9, "asymmetry": 0.27, "Vzz_axis": "towards a neighbouring Zn", "isotope": "127I", "quadrupole_coupling_size_MHz": 564, "highest_NQR_line_MHz": 167}}}, "structure": {"cell": {"a": 24.411, "b": 5.007, "c": 13.075, "beta": 115.04}, "sites": [["N", "8f", 0.062, 0.1889, 0.2168], ["H", "8f", 0.0433, 0.2325, 0.1324], ["H", "8f", 0.0691, 0.3662, 0.2592], ["H", "8f", 0.0824, 0.206, 0.6017], ["H", "8f", 0.1631, 0.2637, 0.4027], ["H", "8f", 0.1757, 0.4762, 0.6625], ["H", "8f", 0.2366, 0.1225, 0.1566], ["H", "8f", 0.2572, 0.0045, 0.9631], ["Zn", "4e", 0, 0.969, 0.25], ["C", "8f", 0.1177, 0.0447, 0.2488], ["C", "8f", 0.1209, 0.1628, 0.6808], ["C", "8f", 0.1666, 0.1025, 0.3504], ["C", "8f", 0.1734, 0.3136, 0.7153], ["C", "8f", 0.2191, 0.0487, 0.8838], ["C", "8f", 0.2226, 0.258, 0.8169], ["I", "8f", 0.0591, 0.3169, 0.928]], "relaxed_in": "r²SCAN+rVV10", "starting_structure": "a measured one from the Crystallography Open Database"}, "ground_state": {"method": "r²SCAN+rVV10", "program": "dft", "energy_above_hull_meV_per_atom": 130, "magnetic_order": "none"}, "notes_on_the_results": {"notes": ["By Löwdin's projections, I's p orbital along the axis of Vzz holds 1.76 electrons, and the two across it 1.94 each on average. These counts move charge from anions to cations, so they compare only between sites with like neighbours, and to about 0.03 electron. In our tests an imbalance of under 0.2 electron followed the gradient poorly.", "The remaining notes are on the crystal's structure and ground state.", "Its volume ends 6% smaller than in the measured structure from which it began. The calculation leaves out thermal and zero-point expansion."]}, "run_times": {"this_property": ["r²SCAN+rVV10 single point with electric field gradients (62 atoms, 60 k-points): 37 s on 16 vCPUs (Intel Xeon).", "r²SCAN+rVV10 single point (62 atoms, 60 k-points): 60 s on 16 vCPUs (Intel Xeon).", "Together these used 26 vCPU-minutes."]}}